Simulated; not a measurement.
{"formula": "Ti2Nb6Ru", "space_group": "C2/m", "property": "electric field gradients and quadrupole couplings", "method": {"name": "r²SCAN", "program": "dft", "known_error": "In our tests on 74 crystals, 83 quadrupole couplings of various elements lay typically 10% from the measured ones, and within 25% four times in five, though small ones can be far off."}, "notes": ["The gradients are for atoms at rest. Vzz is the tensor's principal value of largest size. A coupling is the size of eQVzz/h, for the isotope's tabulated quadrupole moment Q (Stone, IAEA, INDC(NDS)-0833, 2021). A site's number counts its element's sites in the structure's order."], "caution": "Some of these results are doubtful; see the notes after them.", "structure": {"cell": {"a": 13.497, "b": 4.682, "c": 5.304, "beta": 112.86}, "sites": [["Ti", "4i", 0.1057, 0, 0.6879], ["Nb", "4i", 0.2213, 0, 0.3274], ["Nb", "4i", 0.3332, 0, 0.0007], ["Nb", "4i", 0.4473, 0, 0.6707], ["Ru", "2a", 0, 0, 0]], "relaxed_in": "r²SCAN", "starting_structure": "a calculated one from the Alexandria database"}, "values": {"sites": {"Ti": {"Vzz_1e21_V_per_m2": 0.97, "asymmetry": 0.67, "isotope": "49Ti", "quadrupole_coupling_size_MHz": 5.82, "highest_NQR_line_MHz": 1.19}, "Nb1": {"Vzz_1e21_V_per_m2": -2.56, "asymmetry": 0.87, "Vzz_axis": "at 87° to its shortest bond (to Nb)", "isotope": "93Nb", "quadrupole_coupling_size_MHz": 19.8, "highest_NQR_line_MHz": 3.09}, "Nb2": {"Vzz_1e21_V_per_m2": 2.34, "asymmetry": 0.89, "Vzz_axis": "towards a neighbouring Nb", "isotope": "93Nb", "quadrupole_coupling_size_MHz": 18.1, "highest_NQR_line_MHz": 2.82}, "Nb3": {"Vzz_1e21_V_per_m2": 3.42, "asymmetry": 0.6, "Vzz_axis": "at 15° to its shortest bond (to Nb)", "isotope": "93Nb", "quadrupole_coupling_size_MHz": 26.5, "highest_NQR_line_MHz": 4.28}, "Ru": {"Vzz_1e21_V_per_m2": 5.93, "asymmetry": 0.73, "isotope": "101Ru", "quadrupole_coupling_size_MHz": 65.9, "highest_NQR_line_MHz": 18.2}}}, "ground_state": {"method": "r²SCAN", "program": "dft", "energy_above_hull_meV_per_atom": 70, "magnetic_order": "none"}, "notes_on_the_results": {"notes": ["By Löwdin's projections, Nb1's d orbitals hold 4.38 electrons, and dxy + dx²−y² − (dxz + dyz)/2 − dz² is +0.10, with z along the axis of Vzz; Nb2's d orbitals hold 4.46 electrons, and dxy + dx²−y² − (dxz + dyz)/2 − dz² is −0.09, with z along the axis of Vzz; Nb3's d orbitals hold 4.37 electrons, and dxy + dx²−y² − (dxz + dyz)/2 − dz² is −0.17, with z along the axis of Vzz. These counts move charge from anions to cations, so they compare only between sites with like neighbours, and to about 0.03 electron. A positive imbalance makes Vzz more positive, but uneven p orbitals, which aren't counted, often outweigh it.", "At Ti and Ru, a coarser mesh of k-points may change the gradient by up to a quarter, or by 0.04 × 10²¹ V/m² where it is small.", "Where the asymmetry is near 1, Vzz's sign and axis say little."]}, "run_times": {"this_property": ["r²SCAN single point with electric field gradients, 2 runs (9 atoms): 17 s (1,296 k-points) and 22 s (2,560 k-points) on 16 vCPUs (AMD EPYC).", "r²SCAN single point (9 atoms, 576 k-points): 15 s on 16 vCPUs (AMD EPYC).", "Together these used 14 vCPU-minutes."]}}